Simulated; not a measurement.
{"formula": "MnF3", "space_group": "P2_1/c", "property": "effective masses", "method": {"name": "r²SCAN+U without spin–orbit coupling or phonons, as the bare bands' conductivity masses, averaged over each edge's carriers at 300 K", "program": "The DFT code and BoltzTraP2 26.3.1"}, "notes": ["A carrier's mass is the harmonic mean over directions.", "The distance to the next band is the least at one k-point, among the states within 0.1 eV of the edge.", "A density-of-states mass is that of one band with both spins which would hold as many carriers.", "The moments are held in their order, which a real crystal may have lost at 300 K. Another order, even of nearly the same energy, can halve or double a heavy mass.", "These masses can depend strongly on the U, and with the same U two codes differed by a quarter in one of our tests. Real carriers in such a crystal may hop as small polarons, which are left out.", "Coordinates of k are in the reciprocal axes of the conventional cell.", "The remaining notes are on the crystal's structure and ground state.", "In our tests on five chlorides and bromides, the gap in r²SCAN with a U was up to 1.5 eV too narrow. We have tested no fluoride, whose gap may be several eV too narrow.", "r²SCAN+U can choose the wrong magnetic order, or give one to a crystal that really has none."], "caution": "Some of these results are doubtful; see the notes after them.", "structure": {"cell": {"a": 4.702, "b": 4.771, "c": 9.853, "beta": 114.73}, "sites": [["Mn", "4e", 0.1751, 0.0031, 0.173], ["F", "4e", 0.0817, 0.1988, 0.3162], ["F", "4e", 0.215, 0.6697, 0.5153], ["F", "4e", 0.4378, 0.2127, 0.6735]], "relaxed_in": "r²SCAN+U (U = 1.7 eV on Mn)", "starting_structure": "a calculated one from the Materials Project"}, "values": {"electron_mass_mₑ": 2.5, "electron_masses_by_direction_mₑ": {"along b": 1.4, "at 3° from [10−1]": 4.2, "at 23° from the normal to the bc plane": 4.6}, "electron_density_of_states_mass_mₑ": 1.6, "effective_density_of_conduction_states_at_300_K_per_cm3": 5.3e+19, "conduction_bottom_at": "Γ", "distance_to_the_next_conduction_band_of_its_spin_eV": 0.04, "distance_to_the_conduction_bottom_of_the_other_spin_eV": 2.53, "hole_mass_mₑ": 4.4, "hole_masses_by_direction_mₑ": {"at 30° from [101]": 2.6, "along b": 4.4, "at 12° from [10−1]": 12}, "hole_density_of_states_mass_mₑ": 4.1, "effective_density_of_valence_states_at_300_K_per_cm3": 2.1e+20, "valence_top_at": "zone-boundary point k = (0.5, 0, 0)", "distance_to_the_next_valence_band_of_its_spin_eV": 0.09, "distance_to_the_valence_top_of_the_other_spin_eV": 2.23}, "ground_state": {"method": "r²SCAN+U", "program": "dft", "energy_above_hull_meV_per_atom": 52, "magnetic_order": "ferromagnetic"}, "notes_on_the_results": {"notes": ["The gap of these bands, 0.94 eV, is well under HSE06's, 2.65, but HSE06 can overstate the gaps of such compounds, so either may be the nearer.", "The remaining notes are on the crystal's structure and ground state.", "The crystal lies 52 meV per atom above another structure of this formula, a measured one (COD 2310706) in space group C2/c.", "The gap depends on the magnetic order: on the k-points of the final runs in r²SCAN+U, an order with opposed spins at +3.4 meV per Mn has a gap about 0.3 eV wider than the given order's."], "on_the_method": {"known_error": "We have no test on magnets or on bands as narrow as its holes', whose masses depend strongly on the functional and the U, and whose real carriers often hop as small polarons."}}, "run_times": {"this_property": ["r²SCAN+U single point with band energies, 5 runs (16 atoms, 256 k-points, spin-polarised): from 24 s (bands at 293 k-points) to 82 s (bands at 258 k-points) on 16 vCPUs, summing to 3.5 min.", "BoltzTraP2, band interpolation and Boltzmann transport (16 atoms, 4 bands, 595 irreducible k-points): 8 s on 4 vCPUs (AMD EPYC).", "Together these used 57 vCPU-minutes."]}}